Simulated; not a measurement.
{"property": "adsorption energy beyond DFT", "adsorbate": "RuO4", "adsorbate_name": "ruthenium tetroxide", "adsorbate_formula": "O4Ru", "surface": "α-quartz SiO₂(0001) with 9.7 geminal silanols per nm²", "series": ["Adsorption of RuO4 on hydroxylated SiO₂, changing its form and face"], "definition": "The energy of the slab with one adsorbate, less those of the relaxed clean slab and the free adsorbate, so that a negative one means binding. It has no zero-point, thermal or spin–orbit term.", "slab": "The slab was cut from the bulk crystal, with five planes of Si. Its lowest layers are held at the bulk's places, and their cut bonds are capped with OH. Its top was annealed with the learned potential PET-MAD-S 1.6, and r²SCAN+rVV10 then chose among several forms. Its cell has 35 Si, 84 O and 28 H, and one adsorbate on one side, which is 0.70 per nm².", "structures": "A value beyond DFT is from single points on r²SCAN+rVV10's lattice and structures, and not at its own minimum. The structure with the adsorbate is the lowest found in which it stays whole, from poses that learned potentials proposed. No atom of it is within bonding distance of the surface, and it has no ordinary hydrogen bond.", "methods": {"RPA": "Exact exchange and the RPA's correlation on PBEsol's orbitals, with PAW, cutoffs of 570 eV for the orbitals and 200 eV for the response, and the DFT code's own corrections for that cutoff and for the mesh. It takes the whole slab, without spin, in a cell 24 Å high, with the Γ point, and the free adsorbate in a box. rSE adds renormalised single excitations.", "CCSD(T)-corrected": "The slab's value in RPA+rSE, plus CCSD(T)'s less RPA+rSE's on the slab's atoms that lie round the adsorbate, which are cut alike from the clean slab. With H on their 9 cut bonds they make a cluster of 3 separate pieces, H8O6Si3, H4O2Si and H4OSi. CCSD(T) is MP2, extrapolated from triple- and quadruple-zeta sets with half of the counterpoise correction, plus its difference from MP2 in the smaller set, with frozen cores, frozen natural orbitals and a tolerance of 1 meV. The sets are correlation-consistent, with diffuse functions on O, and core–valence ones on Ru, with a pseudopotential past Ni. The cluster's RPA is extrapolated like its MP2, and its functionals take the larger set.", "the functionals": "Plane-wave PAW DFT, with a dipole correction and Gaussian smearing of 0.01 eV, extrapolated to none. r²SCAN+rVV10 relaxed the slabs at a cutoff of 570 eV with the Γ point. rev-vdW-DF2, RPBE-D3, HSE06-D3 and ωB97M-V are self-consistent single points on those structures, at 510 eV (570 for ωB97M-V). D3 is the dftd3 library's, with zero damping for RPBE and Becke–Johnson damping for HSE06. The free adsorbate is in a box, at Γ. The DFT code's cutoffs are the middle of a smooth edge, and its single points have its search for lower electronic states. The slab's runs have no spin, and that with the adsorbate was tested for a magnetic state."}, "known_errors": {"beyond DFT": "This sort of face and adsorbate is unchecked against measurements. Against 14 measured energies of small molecules on hydroxylated silica, CCSD(T)-corrected erred by 0.43 eV (79%) on average, nearly all by binding too strongly, which missed our marks; r²SCAN+rVV10 erred by 0.51 eV (95%) in the same cases. All but one set a powder against the best site of one patch of glass, which is a hollow or a strained Si. In tests of convergence alone, a finer mesh or a higher response cutoff moved the RPA by 0.01 eV (1%) on average. A larger cluster moved the corrected value by 0.01 eV (1%). It also keeps the difference between RPA+rSE in plane waves and in Gaussians, which was 0.02 eV (2%) on average and 0.09 eV at most.", "the functionals": "Against 14 measured energies of small molecules on hydroxylated silica, r²SCAN+rVV10 failed our check. It missed them by 0.51 eV on average (95% of their mean), mostly binding too strongly, and changes between like cases by 0.30 eV (326%). The other methods' errors in the energies were 83% in rev-vdW-DF2, 78% in RPBE-D3, 101% in HSE06-D3 and 93% in ωB97M-V. All but one of those cases set a powder against the best site of a small patch of glass, which has deep hollows and strained Si. They leave out additions across a Si–O bond, by a rule made after the first results. On quartz, the one crystal, r²SCAN+rVV10's error was 5%. None of those adsorbates had Ru. In 76 adsorptions of molecules on silicon and, less often, its oxide and nitride, mostly weak ones, the mean differences from our values corrected to CCSD(T) were 8% (0.05 eV) for r²SCAN+rVV10, 10% for rev-vdW-DF2, 12% for ωB97M-V, 15% for RPBE-D3 and 17% for HSE06-D3. In 70 random cases, two searches that were at least as thorough as this one differed by over 0.05 eV in five (by up to 1.2 eV, or about 50%), and in a sixth only one of them found a minimum with the molecule whole. So a lower structure is missed in a few per cent or more. In 25 cases, 1.3 to 2 times the area moved the energy by 0.02 eV on average (1%), and 0.19 at most. In 27 cases on nine crystalline faces, a slab half as thick again moved it by 0.01 eV on average (1%) and 0.08 at most, but on rutile TiO₂(110) the thickness moved it by up to 0.3 eV (12%)."}, "adsorption_energy_eV": {"CCSD(T)-corrected": -0.35, "RPA+rSE": -0.37, "RPA": -0.27, "r²SCAN+rVV10": -0.4, "rev-vdW-DF2": -0.27, "RPBE-D3": -0.34, "HSE06-D3": -0.38, "ωB97M-V": -0.37}, "agreement": "All the methods agree on the sign.", "by_how_much_each_binds_more_than_that_CCSD(T)_value_percent": {"RPA+rSE": 6, "RPA": -23, "r²SCAN+rVV10": 14, "rev-vdW-DF2": -23, "RPBE-D3": -3, "HSE06-D3": 9, "ωB97M-V": 6}, "parts_of_RPA+rSE_eV": {"without_correlation": 0.27, "RPA_correlation": -0.54, "single_excitations": -0.1}, "the_cluster": {"adsorption_energy_on_it_alone_eV": {"r²SCAN+rVV10": -0.32, "ωB97M-V": -0.27, "Hartree–Fock": 0.17, "MP2": -0.37, "RPA": -0.19, "RPA+rSE": -0.31, "CCSD(T)": -0.29}, "the_slab's_CCSD(T)_value_with_r²SCAN+rVV10_in_place_of_RPA+rSE_eV": -0.37, "whole_counterpoise_correction_of_extrapolated_MP2_eV": 0.027, "largest_T1_diagnostic": 0.031, "structure": {"about": "In Å, with z along the outward normal. The cluster's last 9 H are its caps.", "adsorbate": ["Ru 0.00 0.00 0.00", "O -1.19 1.18 -0.04", "O -0.69 -1.53 0.00", "O 1.03 0.17 -1.33", "O 0.90 0.19 1.41"], "cluster": ["Si 1.08 0.59 -5.50", "O 2.14 1.68 -4.98", "O 0.62 -0.27 -4.21", "Si -0.62 -1.16 -3.71", "Si -1.54 3.63 -3.69", "Si 3.97 -2.74 -3.69", "Si 3.06 2.03 -3.68", "O -1.55 -0.28 -2.68", "O -2.47 4.52 -2.68", "O 3.06 -1.85 -2.67", "O 2.13 2.93 -2.68", "H -2.50 -0.47 -2.70", "H -3.42 4.33 -2.68", "H 2.10 -2.02 -2.68", "H 1.18 2.72 -2.67", "O -0.80 2.37 -2.99", "O 3.81 0.79 -2.98", "O 0.12 -2.41 -2.98", "H -1.23 1.52 -2.80", "H 3.38 -0.07 -2.75", "H -0.29 -3.27 -2.78", "H 1.73 -0.27 -6.53", "H -0.12 1.22 -6.11", "H -1.47 -1.48 -4.88", "H -2.38 3.31 -4.88", "H -0.40 4.46 -4.14", "H 3.13 -3.06 -4.87", "H 5.12 -1.91 -4.14", "H 4.66 -3.89 -3.05", "H 4.20 2.87 -4.14"]}}, "run_times": ["r²SCAN+rVV10 and ωB97M-V on capped clusters or the free adsorbate, in a quadruple-zeta basis, in the DFT code (35 atoms): 12 s on one H200.", "r²SCAN+rVV10 and ωB97M-V on capped clusters or the free adsorbate, in a quadruple-zeta basis, in the DFT code (5 atoms): 6 s on 16 vCPUs (AMD EPYC).", "MP2 on capped clusters or the adsorbate, in triple- and quadruple-zeta bases, in the DFT code (35 atoms): 219 s on one H200.", "MP2 on capped clusters or the adsorbate, in triple- and quadruple-zeta bases, in the DFT code (5 atoms): 17 s on 16 vCPUs (AMD EPYC).", "the RPA on PBEsol's orbitals, for capped clusters or the adsorbate, in triple- and quadruple-zeta bases, in the DFT code (35 atoms): 77 s on one H200.", "the RPA on PBEsol's orbitals, for capped clusters or the adsorbate, in triple- and quadruple-zeta bases, in the DFT code (5 atoms): 10 s on 16 vCPUs (AMD EPYC).", "CCSD(T) on capped clusters or the free adsorbate, in a triple-zeta basis, in the DFT code (35 atoms): 345 s on one H200.", "CCSD(T) on capped clusters or the free adsorbate, in a triple-zeta basis, in the DFT code (5 atoms): 115 s on 16 vCPUs (Intel Xeon).", "the RPA on PBEsol's orbitals, in the DFT code (152 atoms): 79 s on one H200.", "the RPA on PBEsol's orbitals, in the DFT code (147 atoms): 77 s on one H100.", "the RPA on PBEsol's orbitals, for the free adsorbate, in the DFT code (5 atoms): 15 s on one H200."]}